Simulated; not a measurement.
{"material": "Cu(111) on TiSi₂(010) (C49 structure)", "family": "metal films on ceramics with which they would react", "design": {"metal": "Cu(111)", "substrate": "C49-TiSi2(010)"}, "interface": "Cu(111) on TiSi₂(010) (C49 structure)", "metal_structure": "fcc", "model": "A clean film on a clean face, at 0 K. It is strained to a common cell with at least six of its atoms to a layer, and never to a smaller one or a multiple of that, even where the two lattices match, so it usually meets the face at many different sites. The work of adhesion is the work to part them, or twice the metal's surface energy if that is less. The contact angle follows from it by the Young–Dupré equation.", "method": "r²SCAN+rVV10 with PAW at 450 eV, in the DFT code. The learned potential PET-MAD searched for the face's reconstruction and the film's placing, and DFT relaxed the lowest that it found, with the ceramic's lower half held and the film's outer layers rigid. There is no dipole correction. Each material's crystal and surface energy, and an insulator's band edges, were calculated once beforehand, and aren't among this design's timed runs.", "check_against_measurements": {"summary": "This method failed its check. On 45 pairs that would react, changes in the work of adhesion were 1.3 J/m² from those of liquid drops, mostly read at second hand, where 0.45 was allowed and predicting none gives 0.94. Under half of the large changes had the right sign. The drops' works were divided by 0.78, for temperature. A real drop lies on the products of its reaction, while this film lies on the unreacted crystal. The angle was not scored, and the height and any barrier are unchecked.", "properties": {}}, "work_of_adhesion_J_per_m2": 3.03, "work_to_part_J_per_m2": 3.03, "work_to_part_before_sides_relax_J_per_m2": 3.25, "work_to_part_by_PET_MAD_J_per_m2": 2.6, "given_back_as_sides_relax_J_per_m2": {"film": 0.14, "ceramic": 0.07}, "contact_angle_degrees": 51, "metal_surface_energy_J_per_m2": 1.85, "ceramic_surface_energy_mean_of_both_faces_J_per_m2": 2.02, "first_layer_above_highest_ceramic_atom_angstrom": 1.88, "first_layer_to_nearest_ceramic_atom": {"Cu–Si": {"least_angstrom": 2.25, "mean_angstrom": 2.43, "film_atoms": 12, "film_atoms_near_the_least": 10, "near_means_within_angstrom": 0.35}, "Cu–Ti": {"least_angstrom": 2.73, "mean_angstrom": 2.97, "film_atoms": 12, "film_atoms_near_the_least": 10, "near_means_within_angstrom": 0.35}}, "in_the_top_angstrom_of_a_cell_of_the_bare_face": "1 Si and 1 Ti", "area_angstrom2": 62.7, "film_principal_strains": [-0.0045, -0.0437], "angle_as_laid_between_film_shortest_in_plane_bond_and_face_shortest_repeat_degrees": 14.2, "k_mesh": [5, 2, 1], "crystals": ["TiSi₂ is indexed in Cmcm, with a = 3.521 Å, b = 13.469 Å, c = 3.562 Å, as DFT relaxed it. It started from the Materials Project's entry mp-1077503, which PET-MAD relaxed first."], "structure_relaxed_by_PET_MAD": {"cell_angstrom": [[3.521, 3.562, 0.0], [-10.564, 7.125, 0.0], [0.0, 0.0, 31.083]], "elements": ["Si", "Si", "Si", "Si", "Si", "Ti", "Ti", "Ti", "Ti", "Ti", "Si", "Si", "Si", "Si", "Si", "Si", "Si", "Si", "Si", "Si", "Ti", "Ti", "Ti", "Ti", "Ti", "Si", "Si", "Si", "Si", "Si", "Si", "Si", "Si", "Si", "Si", "Ti", "Ti", "Ti", "Ti", "Ti", "Si", "Si", "Si", "Si", "Si", "Si", "Si", "Si", "Si", "Si", "Ti", "Ti", "Ti", "Ti", "Ti", "Si", "Si", "Si", "Si", "Si", "Cu", "Cu", "Cu", "Cu", "Cu", "Cu", "Cu", "Cu", "Cu", "Cu", "Cu", "Cu", "Cu", "Cu", "Cu", "Cu", "Cu", "Cu", "Cu", "Cu", "Cu", "Cu", "Cu", "Cu", "Cu", "Cu", "Cu", "Cu", "Cu", "Cu", "Cu", "Cu", "Cu", "Cu", "Cu", "Cu", "Cu", "Cu", "Cu", "Cu", "Cu", "Cu", "Cu", "Cu", "Cu", "Cu", "Cu", "Cu"], "positions_angstrom": [[-7.048, 8.01, 5.5], [-3.527, 4.448, 5.5], [-3.527, 8.01, 5.5], [-0.005, 0.886, 5.5], [-0.005, 4.448, 5.5], [-8.808, 6.23, 5.985], [-1.765, 6.23, 5.985], [-5.286, 6.23, 5.985], [1.756, 2.667, 5.985], [-1.765, 2.667, 5.985], [-5.285, 8.013, 7.952], [-1.764, 4.451, 7.952], [-5.285, 4.451, 7.952], [-8.806, 8.013, 7.952], [1.758, 4.451, 7.952], [-7.046, 9.795, 7.958], [-3.524, 6.232, 7.958], [-7.046, 6.232, 7.958], [-0.003, 2.67, 7.958], [-3.524, 2.67, 7.958], [-7.044, 8.015, 9.954], [-3.522, 4.452, 9.954], [-3.522, 8.015, 9.954], [-0.001, 0.89, 9.954], [-0.001, 4.452, 9.954], [-8.804, 6.234, 10.545], [-1.761, 6.234, 10.545], [-5.282, 6.234, 10.545], [1.761, 2.672, 10.545], [-1.761, 2.672, 10.545], [-5.291, 8.019, 12.134], [-1.76, 4.45, 12.129], [-5.286, 4.454, 12.126], [-8.808, 8.017, 12.137], [1.764, 4.451, 12.136], [-7.047, 9.8, 12.764], [-3.526, 6.239, 12.719], [-7.052, 6.241, 12.742], [0.003, 2.669, 12.756], [-3.519, 2.666, 12.729], [-7.052, 8.019, 14.747], [-3.528, 4.46, 14.683], [-3.525, 8.019, 14.702], [-0.001, 0.898, 14.759], [-0.006, 4.462, 14.728], [-8.807, 6.244, 14.767], [-1.768, 6.24, 14.707], [-5.285, 6.24, 14.722], [1.755, 2.677, 14.779], [-1.772, 2.677, 14.746], [-5.264, 7.997, 16.688], [-1.807, 4.484, 16.655], [-5.274, 4.446, 16.642], [-8.811, 8.017, 16.766], [1.745, 4.472, 16.737], [-7.026, 9.771, 17.401], [-3.525, 6.24, 17.284], [-6.984, 6.176, 17.286], [-0.075, 2.751, 17.314], [-3.562, 2.696, 17.269], [-6.27, 10.788, 19.393], [-12.769, 19.124, 19.327], [-8.59, 11.325, 19.439], [-4.53, 12.547, 19.389], [-14.524, 17.338, 19.459], [-11.544, 14.315, 19.279], [-7.387, 15.435, 19.093], [-6.83, 13.105, 19.532], [-13.924, 14.97, 19.068], [-9.763, 16.075, 19.315], [-9.129, 13.674, 19.108], [-12.175, 16.733, 19.074], [-5.82, 12.073, 21.5], [-15.808, 16.818, 21.485], [-8.2, 12.687, 21.486], [-7.591, 10.302, 21.486], [-14.032, 18.616, 21.486], [-11.117, 15.648, 21.4], [-10.528, 13.268, 21.326], [-6.428, 14.481, 21.486], [-13.448, 16.224, 21.374], [-12.878, 13.868, 21.399], [-8.761, 15.044, 21.343], [-11.69, 18.009, 21.316], [-5.417, 13.428, 23.527], [-4.83, 11.054, 23.527], [-7.764, 14.022, 23.527], [-7.177, 11.647, 23.527], [-6.59, 9.272, 23.527], [-10.699, 16.991, 23.527], [-10.112, 14.616, 23.527], [-9.525, 12.241, 23.527], [-13.046, 17.585, 23.527], [-12.46, 15.21, 23.527], [-11.873, 12.835, 23.527], [-14.807, 15.804, 23.527], [-6.199, 10.658, 25.583], [-12.655, 18.97, 25.583], [-8.547, 11.252, 25.583], [-4.438, 12.439, 25.583], [-14.416, 17.189, 25.583], [-11.481, 14.22, 25.583], [-7.373, 15.408, 25.583], [-6.786, 13.033, 25.583], [-13.829, 14.814, 25.583], [-9.721, 16.001, 25.583], [-9.134, 13.626, 25.583], [-12.068, 16.595, 25.583]]}, "structure_relaxed_by_DFT": {"cell_angstrom": [[3.521, 3.562, 0.0], [-10.564, 7.125, 0.0], [0.0, 0.0, 31.083]], "elements": ["Si", "Si", "Si", "Si", "Si", "Ti", "Ti", "Ti", "Ti", "Ti", "Si", "Si", "Si", "Si", "Si", "Si", "Si", "Si", "Si", "Si", "Ti", "Ti", "Ti", "Ti", "Ti", "Si", "Si", "Si", "Si", "Si", "Si", "Si", "Si", "Si", "Si", "Ti", "Ti", "Ti", "Ti", "Ti", "Si", "Si", "Si", "Si", "Si", "Si", "Si", "Si", "Si", "Si", "Ti", "Ti", "Ti", "Ti", "Ti", "Si", "Si", "Si", "Si", "Si", "Cu", "Cu", "Cu", "Cu", "Cu", "Cu", "Cu", "Cu", "Cu", "Cu", "Cu", "Cu", "Cu", "Cu", "Cu", "Cu", "Cu", "Cu", "Cu", "Cu", "Cu", "Cu", "Cu", "Cu", "Cu", "Cu", "Cu", "Cu", "Cu", "Cu", "Cu", "Cu", "Cu", "Cu", "Cu", "Cu", "Cu", "Cu", "Cu", "Cu", "Cu", "Cu", "Cu", "Cu", "Cu", "Cu", "Cu", "Cu"], "positions_angstrom": [[-7.048, 8.01, 5.5], [-3.527, 4.448, 5.5], [-3.527, 8.01, 5.5], [-0.005, 0.886, 5.5], [-0.005, 4.448, 5.5], [-8.808, 6.23, 5.985], [-1.765, 6.23, 5.985], [-5.286, 6.23, 5.985], [1.756, 2.667, 5.985], [-1.765, 2.667, 5.985], [-5.285, 8.013, 7.952], [-1.764, 4.451, 7.952], [-5.285, 4.451, 7.952], [-8.806, 8.013, 7.952], [1.758, 4.451, 7.952], [-7.046, 9.795, 7.958], [-3.524, 6.232, 7.958], [-7.046, 6.232, 7.958], [-0.003, 2.67, 7.958], [-3.524, 2.67, 7.958], [-7.044, 8.015, 9.954], [-3.522, 4.452, 9.954], [-3.522, 8.015, 9.954], [-0.001, 0.89, 9.954], [-0.001, 4.452, 9.954], [-8.804, 6.234, 10.545], [-1.761, 6.234, 10.545], [-5.282, 6.234, 10.545], [1.761, 2.672, 10.545], [-1.761, 2.672, 10.545], [-5.292, 8.02, 12.137], [-1.762, 4.453, 12.136], [-5.289, 4.455, 12.135], [-8.809, 8.017, 12.144], [1.759, 4.453, 12.142], [-7.05, 9.801, 12.726], [-3.531, 6.24, 12.686], [-7.052, 6.24, 12.708], [-0.001, 2.672, 12.719], [-3.523, 2.672, 12.69], [-7.055, 8.02, 14.751], [-3.531, 4.46, 14.69], [-3.531, 8.02, 14.704], [-0.007, 0.899, 14.758], [-0.01, 4.465, 14.717], [-8.814, 6.242, 14.759], [-1.771, 6.241, 14.7], [-5.29, 6.24, 14.714], [1.753, 2.68, 14.77], [-1.772, 2.682, 14.724], [-5.27, 7.998, 16.681], [-1.798, 4.483, 16.64], [-5.279, 4.447, 16.632], [-8.812, 8.015, 16.75], [1.728, 4.499, 16.709], [-7.049, 9.792, 17.412], [-3.529, 6.242, 17.29], [-6.983, 6.168, 17.316], [-0.072, 2.759, 17.317], [-3.565, 2.704, 17.307], [-6.257, 10.785, 19.379], [-12.764, 19.123, 19.336], [-8.579, 11.31, 19.412], [-4.524, 12.535, 19.377], [-14.52, 17.338, 19.468], [-11.546, 14.321, 19.303], [-7.38, 15.427, 19.109], [-6.818, 13.089, 19.522], [-13.922, 14.974, 19.066], [-9.761, 16.077, 19.321], [-9.12, 13.671, 19.124], [-12.173, 16.736, 19.073], [-5.81, 12.061, 21.477], [-15.799, 16.807, 21.472], [-8.189, 12.67, 21.462], [-7.577, 10.287, 21.453], [-14.022, 18.606, 21.475], [-11.105, 15.638, 21.398], [-10.52, 13.257, 21.332], [-6.417, 14.465, 21.461], [-13.436, 16.212, 21.36], [-12.871, 13.854, 21.397], [-8.75, 15.031, 21.333], [-11.676, 17.995, 21.3], [-5.41, 13.424, 23.495], [-4.824, 11.049, 23.495], [-7.758, 14.018, 23.495], [-7.171, 11.643, 23.495], [-6.584, 9.268, 23.495], [-10.693, 16.986, 23.495], [-10.106, 14.612, 23.495], [-9.519, 12.237, 23.495], [-13.04, 17.58, 23.495], [-12.453, 15.205, 23.495], [-11.866, 12.83, 23.495], [-14.801, 15.799, 23.495], [-6.193, 10.653, 25.551], [-12.649, 18.966, 25.551], [-8.541, 11.247, 25.551], [-4.432, 12.435, 25.551], [-14.41, 17.184, 25.551], [-11.475, 14.216, 25.551], [-7.367, 15.403, 25.551], [-6.78, 13.028, 25.551], [-13.823, 14.81, 25.551], [-9.714, 15.997, 25.551], [-9.128, 13.622, 25.551], [-12.062, 16.591, 25.551]]}, "notes_on_the_results": {"warnings": ["The ceramic's top, from which the height is taken, is at its highest Si, and 0.23 Å above the bare face's. Of the atoms in its outer 1 Å, 5 of 5 Si have risen by 0.11 to 0.23 Å. The rest have kept their heights within 0.1 Å.", "By PET-MAD's energies of known phases, these two would react, by 0.06 eV an atom. This is their contact before any new phase has grown."]}, "run_times": ["search of a film's placings with PET-MAD (108 atoms): 36 s on 16 vCPUs (Intel Xeon).", "r²SCAN+rVV10 relaxation of a slab, 5 runs (48 to 108 atoms): 38 to 181 s each on 16 vCPUs (AMD EPYC, Intel Xeon)."]}